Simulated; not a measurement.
{"subject": "Diffusion of one Pt adatom on Co(0001)", "series": ["Adatoms on Co(0001), in which the adatom changes", "Pt adatoms on metals' close-packed faces, in which the substrate's metal changes"], "substrate": "The cell has Co₆₄ and one adatom, in 10.06 × 10.06 Å at 60°, and is 22.0 Å high. It was cut from the hcp crystal (a = 2.516 Å in RPBE, and r²SCAN+rVV10's c/a of 1.626), with close-packed rows along x, and its lowest 32 atoms are held. In RPBE the slab's moments of over 0.3 μB are all parallel. The clean slab was relaxed in each semilocal method, also from one random shake, which found nothing lower by over 0.02 eV. No other reconstruction was tried, whatever the real face does.", "method": {"RPBE": "Plane-wave PAW in the DFT code, with a cutoff of 420 eV (the middle of a smooth one), 3 × 3 k-points centred on Γ, Gaussian smearing of 0.15 eV extrapolated to zero, and a dipole correction. Spin is collinear, with a free moment. Each site and saddle is converged to 0.03 eV/Å on DFT's own forces, and each saddle's DFT curvature along its path is negative or nearly zero, unless a doubt says otherwise. Forces had an SCF tolerance of 1e-6 eV an atom, which is looser than the default. Each energy had the default, and the program's search for lower electronic states. In a magnetic slab that search keeps the order of the slab's moments.", "r²SCAN+rVV10": "Converged in the same way at its own lattice constant (-2.1%), with a cutoff of 570 eV. Its points began at RPBE's, and it had no search of its own for other sites or paths.", "search": "The learned potential PET-OMat-S v1.0.0, corrected to this case's 47 RPBE points, proposed the structures. From 6 unlike places it found 2 sites and traced 2 paths between sites, and 4 exchanges with one surface atom, of which DFT followed the lowest if it came within about 0.6 eV of the hops. Every energy here is DFT's, but which sites a saddle joins, and the stability of each point in other directions, rest on that corrected potential. An exchange that DFT didn't follow can still end far below the adatom's lowest site.", "left_out": "The energies have no zero-point or thermal part, and no spin–orbit coupling. The cell is neutral, and the surface has no defects but those named."}, "known_errors": ["Against 87 measured barriers on flat faces, mostly of metals, r²SCAN+rVV10's median error is 26% (0.08 eV), more often too high than too low, which misses our mark of 20%. Between cases that share an adatom or a substrate and differ by over 0.1 eV, it has the right order in 169 of 186 pairs, with a mean error of 47% of the mean difference. The measurements have errors too, and those of different laboratories sometimes differ severalfold. On the 67 that all three have, the median errors are 25% in r²SCAN+rVV10, 26% in PBEsol and 19% in RPBE.", "Against 26 measured adsorption energies of metal atoms, nearly all on metals, r²SCAN+rVV10's median error is 26% (0.53 eV; always guessing the measured median gives 15%), and it binds too strongly in 21. That misses our mark of 10%.", "A harder search from other starts, begun on another potential, was made for 24 random cases of this sort. It changed none of 31 barriers by over 0.03 eV, and 2 more had a value in only one of the searches. Rearranged structures are only met by chance, and it met one over 0.1 eV below the usual search's lowest in 1 of those cases. In one its lowest site was 1.6 eV (20%) higher.", "In 15 random cases on flat metals, two more layers with a finer k-mesh and more vacuum changed barriers by a mean of 0.01 eV (2% of their mean size) and at most 0.03 eV, and adsorption energies by a mean of 0.04 eV (1% or less of their mean size) and at most 0.14 eV. In 1 case the larger cell gave no barrier. In one more the two cells' lowest sites were unlike structures, 2.8 eV apart.", "In 11 random cases on flat metals, a wider cell changed barriers by a mean of 0.01 eV (3% of their mean size) and at most 0.07 eV, and adsorption energies by a mean of 0.04 eV (1% of their mean size) and at most 0.11 eV. In one more the two cells' lowest sites were unlike structures, 1.1 eV apart."], "meanings": "An adsorption energy is from the clean slab and the free atom, and is negative where the atom binds. A barrier for hopping is the highest saddle on the lowest route that was found from the adatom's lowest site to a copy of it, less that site's energy. A structure counts as rearranged, and not as a site, if an atom of the slab has left its place, or if the adatom lies over 2 Å below where it would touch the slab from above (by covalent radii).", "energies_eV": {"barrier for hopping, in the easiest direction": {"RPBE": 0.149, "r²SCAN+rVV10": 0.091}, "adsorption energy": {"RPBE": -4.396, "r²SCAN+rVV10": -5.374}}, "rates_per_second": {"about": "At 25, 100, 250 and 400 °C, for crossing one copy of that saddle from the site that its barrier counts from, by transition-state theory with no tunnelling or recrossing. Every method takes RPBE's prefactors, which treat the adatom alone, on a held slab, as a quantum harmonic oscillator. The prefactors haven't been checked against measurements, and an error of 0.1 eV in a barrier changes a rate 49-fold at 25 °C and 5.6-fold at 400 °C.", "hopping, in the easiest direction": {"prefactor": "1.6e12, 1.6e12, 1.6e12, 1.6e12 (from vibrations of 1.9, 1.9 and 4.1 THz at the site, and 2.2 and 4.1 THz across the saddle)", "note": "The barrier is under 3 kT from 100 °C in r²SCAN+rVV10, and from 400 °C in RPBE. The motion is then no longer by separate hops, and the rate is only a scale.", "RPBE": "5.0e9, 1.6e10, 6.0e10, 1.3e11", "r²SCAN+rVV10": "4.7e10, 9.7e10, 2.2e11, 3.4e11"}}, "routes_in_RPBE": {"barrier for hopping, in the easiest direction": "Routes of this height span the whole plane. On the corrected potential one of them has 2 moves, of 1.5 and 1.4 Å, and advances by (1.3, 2.2) Å."}, "sites_and_saddles_in_RPBE": {"lowest site": {"place": "an hcp hollow (above an atom of the second layer)", "nearest_neighbours_A": "3 Co at 2.43", "height_over_the_clean_slab's_outermost_atom_A": 1.94, "most_displaced_atom_of_the_slab": "Co, by 0.09 Å", "adatom's_Bader_charge_e": -0.5, "adatom's_Hirshfeld_moment_muB_along_the_top_layer's": 0.6, "change_in_the_work_function_eV": -0.19, "atoms_around_the_adatom_A": "Pt 0.00 0.00 0.00; Co 1.32 -0.76 -1.90; Co 0.00 1.53 -1.90; Co -1.32 -0.76 -1.90; Co 0.00 -2.91 -1.93; Co 2.52 1.46 -1.93; Co -2.52 1.46 -1.93; Co 0.00 0.00 -3.88"}, "saddle of the hop": {"energy_over_the_lowest_site_eV": 0.149, "place": "0.2 Å from a bridge", "nearest_neighbours_A": "2 Co at 2.40, 1 Co at 2.63", "height_over_the_clean_slab's_outermost_atom_A": 1.95, "most_displaced_atom_of_the_slab": "Co, by 0.14 Å", "adatom's_Bader_charge_e": -0.5, "adatom's_Hirshfeld_moment_muB_along_the_top_layer's": 0.57, "change_in_the_work_function_eV": -0.19, "adatom's_rough_share_of_the_motion_along_the_path": 0.8, "atoms_around_the_adatom_A": "Pt 0.00 0.00 0.00; Co 0.89 1.06 -1.96; Co -0.47 -1.30 -1.96; Co -1.64 0.95 -1.82; Co 2.07 -1.19 -1.87; Co -2.95 -1.22 -1.95; Co -0.42 3.17 -1.95; Co 0.84 -0.49 -3.91; Co 0.84 -3.41 -1.96; Co 3.38 0.98 -1.96"}, "other site 1": {"energy_over_the_lowest_site_eV": 0.127, "place": "an fcc hollow (above no atom of the second layer)", "nearest_neighbours_A": "3 Co at 2.44", "height_over_the_clean_slab's_outermost_atom_A": 1.98, "most_displaced_atom_of_the_slab": "Co, by 0.09 Å", "adatom's_Bader_charge_e": -0.5, "adatom's_Hirshfeld_moment_muB_along_the_top_layer's": 0.57, "change_in_the_work_function_eV": -0.19, "atoms_around_the_adatom_A": "Pt 0.00 0.00 0.00; Co 1.31 0.75 -1.92; Co -1.31 0.76 -1.92; Co 0.00 -1.51 -1.92; Co 0.00 2.91 -1.97; Co -2.52 -1.46 -1.97; Co 2.52 -1.46 -1.97; Co 0.00 1.45 -3.92; Co 1.25 -0.72 -3.92; Co -1.25 -0.72 -3.93"}}, "clean_surface": {"work_function_eV": {"RPBE": 4.75, "r²SCAN+rVV10": 5.11}, "top_layer's_d_band_centre_from_the_Fermi_level_eV": {"RPBE": {"Co": -1.36}}, "largest_Hirshfeld_moment_of_an_atom_muB": {"RPBE": 1.77, "r²SCAN+rVV10": 1.87}}, "free_atom": {"moment_muB": {"RPBE": 2.0, "r²SCAN+rVV10": 2.0}}, "run_times": ["r²SCAN+rVV10 relaxation of a bulk metal in the DFT code (2 atoms): 14 s on 8 vCPUs (AMD EPYC).", "r²SCAN+rVV10 relaxation of a clean slab (64 atoms): 1,000 s on 16 vCPUs (AMD EPYC).", "RPBE relaxation of a bulk metal in the DFT code (2 atoms): 13 s on 8 vCPUs (AMD EPYC).", "RPBE relaxation of a clean slab, 2 runs (64 atoms): 28 to 134 s each on 16 vCPUs (AMD EPYC).", "search for sites and paths on the learned potential PET-OMat-S v1.0.0 (65 atoms): 89 s on 8 vCPUs (Intel Xeon).", "RPBE single points that steer the search in the DFT code, 3 runs (65 atoms): 68 to 344 s each on 16 vCPUs (AMD EPYC, Intel Xeon).", "search for sites and paths on the learned potential PET-OMat-S v1.0.0, corrected to the DFT points so far, 4 runs (65 atoms): 101 to 197 s each on 8 vCPUs (AMD EPYC, Intel Xeon).", "RPBE points that settle a minimum, and its search for lower states, in the DFT code, 3 runs (65 atoms): 468 to 1,791 s each on 16 vCPUs (AMD EPYC 9755, Intel Xeon, Intel Xeon 6975P-C).", "RPBE points that settle a saddle, and its search for lower states, in the DFT code (65 atoms): 601 s on 16 vCPUs (AMD EPYC).", "RPBE single point of a clean slab, with the search for lower states, in the DFT code (64 atoms): 142 s on 16 vCPUs (AMD EPYC).", "RPBE states of a free atom in the DFT code (1 atoms): 24 s on 8 vCPUs (AMD EPYC).", "RPBE single points for the adatom's vibrations in the DFT code, 2 runs (65 atoms): 254 to 294 s each on 16 vCPUs (Intel Xeon).", "r²SCAN+rVV10 single point of a clean slab, with the search for lower states, in the DFT code (64 atoms): 646 s on 16 vCPUs (Intel Xeon).", "r²SCAN+rVV10 states of a free atom in the DFT code (1 atoms): 323 s on 8 vCPUs (AMD EPYC).", "r²SCAN+rVV10 points that settle a saddle, and its search for lower states, in the DFT code (65 atoms): 10,563 s on 16 vCPUs (Intel Xeon).", "r²SCAN+rVV10 points that settle a minimum, and its search for lower states, in the DFT code, 2 runs (65 atoms): 560 to 1,137 s each on 16 vCPUs (Intel Xeon, Intel Xeon 6975P-C)."]}